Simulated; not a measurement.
{"formula": "SrTe2", "space_group": "Pnma", "property": "band gap under pressure", "method": {"name": "r²SCAN+rVV10, from cells of slightly less and more volume with the shape and atoms relaxed, at 0 K", "program": "dft", "known_error": "In our tests of r²SCAN on nine mostly stiff crystals without moments, the gap's dE/d ln V was on average 1.0 eV from the measured one and its dE/dP 7 meV per GPa, though a soft crystal's error per GPa can be many times that."}, "notes": ["The slopes leave out spin–orbit coupling, which can change them.", "The remaining notes are on the crystal's structure and ground state.", "Without spin–orbit coupling, a narrow gap in r²SCAN+rVV10 of a compound of Sb, Te, Hg or Tl can be too wide as well as too narrow.", "With spin–orbit coupling a gap in r²SCAN+rVV10 is usually too narrow, so it needn't be nearer the real one than the gap without."], "caution": "Some of these results are doubtful; see the notes after them.", "values": {"gap_slope_with_pressure_meV_per_GPa": 26.5, "gap_slope_with_log_volume_eV": -1.06, "least_direct_gap_slope_with_log_volume_eV": -0.66, "hydrostatic_bulk_modulus_GPa": 40.0}, "structure": {"cell": {"a": 8.038, "b": 4.42, "c": 11.132}, "sites": [["Sr", "4c", 0.1926, 0.25, 0.1495], ["Te", "4c", 0.1084, 0.25, 0.4541], ["Te", "4c", 0.12, 0.25, 0.8396]], "relaxed_in": "r²SCAN+rVV10", "starting_structure": "a calculated one from the Alexandria database"}, "ground_state": {"method": "r²SCAN+rVV10", "program": "dft", "energy_above_hull_meV_per_atom": 33, "band_gap_eV": 0.77, "band_gap_with_spin_orbit_eV": 0.6, "magnetic_order": "none"}, "notes_on_the_results": {"notes": ["With 2% less and more volume (steps of 0.02 in ln V), and the shape and atoms relaxed, the pressure changes by +0.84 and −0.77 GPa, which is a bulk modulus of 40.0 GPa. Each 1% of volume changes a by 0.32%, b by 0.28% and c by 0.40%.", "The r²SCAN+rVV10 gap changes by +21 meV when squeezed and by −22 meV when stretched, so dE/d ln V is −1.06 eV and dE/dP is 26.5 meV per GPa.", "The least direct gap changes by +13 meV when squeezed and by −14 meV when stretched, so its dE/d ln V is −0.66 eV and its dE/dP is 16.4 meV per GPa.", "A slope of under 1 eV in the volume is within the method's error, so even its sign is unsure.", "The remaining notes are on the crystal's structure and ground state.", "Another structure of this formula, one built by analogy with a form of BaTe₂, in space group I4/mcm, lies 20 meV per atom below the crystal."]}, "run_times": {"this_property": ["r²SCAN+rVV10 relaxation in a fixed cell, 6 runs (12 atoms, 120 k-points): from 10 s (4 steps) to 36 s (5 steps) on 16 vCPUs, summing to 1.8 min.", "r²SCAN+rVV10 single point with band energies, 3 runs (12 atoms, 60 k-points, bands at 33 k-points): 8 to 17 s each on 16 vCPUs, summing to 33 s.", "Together these used 38 vCPU-minutes."]}}